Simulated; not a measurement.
{"material": "amorphous B₇₂N₁₆C₁₂ at 2.865 g/cm³", "family": "covalent amorphous films", "design": {"base": "B", "second": "C", "second_percent": 12, "third": "N", "third_percent": 16, "fourth": null, "fourth_percent": 0, "packing": 99}, "nominal_atomic_percent": {"B": 72.0, "C": 12.0, "N": 16.0}, "method": "Learned potentials (NEPs) cooled 6 melts of about 100 atoms (starting temperature 3600 to 4500 K) at 8.9 to 150 K/ps, at the design's density. Of several coolings of each, the amorphous one of lowest energy was annealed by the learned potential PET-MAD. The amorphous ones were 6 from NEP89. r²SCAN+rVV10 then relaxed each glass's atoms at 0 K. Springs hindered gas molecules from forming while it was hot, and where there is Si they also hinder any O from bonding to C or H. The density is an input. So fast a quench leaves far more dangling bonds than a real film has, and the composition may really crystallise or unmix. VASP then calculated the cells in r²SCAN+rVV10 at one k-point, without spin. A cell counts as relaxed if no force is over 0.15 eV/Å. A learned potential proposes how the ions follow a strain or a field, and directions in which it slides are pinned. That can leave one cell's modulus a fifth too high. The moduli are Voigt's averages, an upper bound. Neighbours are counted within 0.4 Å of the sum of their covalent radii but not across four-membered rings, and their means are over the atoms other than hydrogen. The mean bond length averages each kind of bond's median, and leaves out bonds to hydrogen. The formation energy is from the elements' crystals and molecules, whose runs had their own cutoff and k-meshes, with no correction. The electrons' responses are plain r²SCAN's. The spectrum is of independent electrons on a finer mesh, with the empty bands raised by HSE06's shift. The index is at 633 nm, from ε∞ in a finite field, with that spectrum's dispersion. A defect's absorption can pull a cell's index below √ε∞.", "check_against_measurements": {"summary": "Against measurements on deposited films, at their measured densities, this method's mean error, and its root-mean-square error in a change, were: Young's modulus 15% high and 31% (9 cases, and 4 with no value); index 31% high and 76% (10 cases, and 7 with no value); dielectric constant κ 4% low and 23% (13 cases, and 1 with no value). Over amorphous materials of all sorts, they were 1% high and 2% for 50 bond lengths, and 1% high and 13% for 53 coordination numbers. The index did no better than predicting no change. No formation energy or thermal conductivity was compared.", "properties": {"Young's modulus": {"bar": "missed, with an error in a change of 31%, against a bar of 22% and 143% for predicting no change", "least_change_taken_as_resolved": "37%"}, "dielectric constant κ": {"bar": "missed, with an error in a change of 23%, against a bar of 15% and 40% for predicting no change", "least_change_taken_as_resolved": "27%"}, "mean bond length": {"bar": "missed, with an error in a change of 2.7% among films, against a bar of 2% and 22% for predicting no change", "least_change_taken_as_resolved": "4%"}, "mean coordination number": {"bar": "missed, with an error in a change of 13% (15% among films), against a bar of 10% and 69% for predicting no change", "least_change_taken_as_resolved": "17%"}}, "failed": {"refractive index": "an error in a change of 76%, against a bar of 3.5% and 18% for predicting no change"}}, "caution": "Some of these results are doubtful; see the notes after them.", "density_g_per_cm3": {"mean": 2.865, "standard_error": 0.0, "cells": 6}, "youngs_modulus_gpa": {"mean": 492.015, "standard_error": 8.968, "cells": 6}, "mean_coordination": {"mean": 4.92, "standard_error": 0.037, "cells": 6}, "mean_bond_length_angstrom": {"mean": 1.678, "standard_error": 0.002, "cells": 6}, "formation_energy_ev_per_atom": {"mean": -0.058, "standard_error": 0.011, "cells": 6}, "pressure_gpa": {"mean": 11.798, "standard_error": 0.564, "cells": 6}, "reuss_lower_bound_on_youngs_modulus_gpa": 477.578, "neighbours": {"B": {"B": {"number": 3.657, "median_distance_angstrom": 1.776}, "C": {"number": 0.706, "median_distance_angstrom": 1.598}, "N": {"number": 0.863, "median_distance_angstrom": 1.539}}, "C": {"B": {"number": 4.236, "median_distance_angstrom": 1.598}, "C": {"number": 0.167, "median_distance_angstrom": 1.516}, "N": {"number": 0.028, "median_distance_angstrom": 1.473}}, "N": {"B": {"number": 3.885, "median_distance_angstrom": 1.539}, "C": {"number": 0.021, "median_distance_angstrom": 1.473}}}, "notes_on_the_results": {"remarks": ["Cell 1 gave no response to a field. Its ε∞ was very uneven or far too large, as a level in the gap can make it, and is left out.", "Cell 3 gave no response to a field. The electrons didn't reach self-consistency.", "Cell 4 gave no response to a field. Its ε∞ was very uneven or far too large, as a level in the gap can make it, and is left out.", "Cell 2's response to a field is kept, but is doubtful. Its gap in r²SCAN is under 0.25 eV on the spectrum's finer mesh, and defect levels often inflate such a cell's ε∞, which here is 19.2.", "HSE06's highest filled and lowest empty levels at Γ, which may be a defect's, lie 0.54, 0.86, 0.35, 1.23 eV apart in the cells. It puts the six levels on each side of the gap 0.59 eV further apart, on average, than r²SCAN does."]}, "run_times": ["melt and quenches on learned NEPs in LAMMPS, and an anneal on PET-MAD-S 1.6, 6 runs (100 atoms): 4,735 to 6,529 s each on 4 vCPUs (AMD EPYC).", "r²SCAN+rVV10 relaxation in VASP, 6 runs (100 atoms): 410 to 788 s each on 16 vCPUs (AMD EPYC, Intel Xeon).", "r²SCAN response to a field in VASP, 3 runs (100 atoms): 502 to 884 s each on 16 vCPUs (AMD EPYC, Intel Xeon).", "r²SCAN+rVV10 force constants in VASP, 3 runs (100 atoms): 378 to 460 s each on 16 vCPUs (AMD EPYC, Intel Xeon).", "r²SCAN+rVV10 elastic constants in VASP, 6 runs (100 atoms): 455 to 1,222 s each on 16 vCPUs (AMD EPYC, Intel Xeon).", "HSE06 levels in VASP, 4 runs (100 atoms): 39 to 64 s each on 16 vCPUs (AMD EPYC, Intel Xeon).", "r²SCAN optical spectrum in VASP, 4 runs (100 atoms): 203 to 248 s each on 16 vCPUs (AMD EPYC, Intel Xeon).", "r²SCAN response to a field in VASP, with no result: 2,645 s on 16 vCPUs (AMD EPYC)."]}